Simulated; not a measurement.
{"subject": "A step of wet etching: the Si–N bond of Si(NH₂)₃–NHSiH₃, attacked in water by water, helped by H₂PO₄⁻, with 3 further water molecules", "context": "The cluster is a free molecule that stands for one site of silicon nitride, with no lattice to hold it. The etchant is met in phosphate buffers. Clusters and etchants are crossed systematically, so this needn't be a workable etch, and one step's rate isn't a film's etch rate.", "cluster_smiles": "N[Si:1](N)(N)[NH:2][SiH3]", "etchant_smiles": "[OH2:3].[O-]P(O)(O)=O", "numbered_atoms": "1 is the centre, 2 leaves it, and 3 or an atom like it attacks. Protons on N, O, S and halogens are free to move, so the names are of the starting forms.", "total_charge": -1, "method": {"search": "A learned potential (OrbMol-v2), with a correction for the solvent that we fitted to DFT, searched at random for the complexes, intermediates and saddles, with protons passing directly or by way of the other molecules. It kept only paths on which the named etchant breaks the named bond, though a water may bind the centre too, and which leave the cluster's other bonds whole. So an attack by another of the molecules, on another bond or on a capping group may be faster. Most of that search ran on a quicker network that we taught to copy the potential, which then refined the lowest. All structures are closed shells, so no path by way of radicals, or of the solid's own electrons and holes, was searched.", "structures_and_vibrations": "B3LYP-D4 in PySCF, in a C-PCM continuum of water with SMD's radii (but at least 2 Å for metals), then converged the lowest candidates, followed each saddle downhill to both its ends by relaxations in short steps, and gave the vibrations, by differences of its forces. Its basis is def2-SVP on H to F, and def2-TZVP on heavier atoms without the main groups' f functions, with diffuse functions on N, chalcogens and halogens. Every structure, vibration and energy here is from DFT or beyond. ", "energies": "Final energies are single points by PySCF, in the def2-TZVPD basis with density fitting, in SMD's continuum of water at 25 °C, with SMD18's radii for Br and I and at least 2 Å for each metal. Elements past Kr have def2's scalar-relativistic core potentials, and there is no other relativity, no spin–orbit coupling and no counterpoise correction. The second continuum is C-PCM, with 1.2 times the van der Waals radii (1.32 Å for H, and at least 2.4 Å for metals) and no surface tensions. The values in a vacuum are on the same structures. There most ions with two or more negative charges don't bind their last electrons, which only the basis holds in. CCSD(T) is a composite estimate of its basis limit in a vacuum, with ωB97M-V's solvation energy added: Hartree–Fock in quadruple zeta, MP2's correlation extrapolated from triple and quadruple zeta (both by PySCF), and Psi4's DLPNO-CCSD(T) less its local MP2 in triple zeta, with its normal cut-offs, but for a tight one on pairs and looser ones on triples. The bases are jun-cc-pV(n+d)Z for H, B to F and Al to Cl, cc-pwCVnZ for the d block, and aug-cc-pwCVnZ less its highest diffuse shell for the heavier p block, with core potentials from Cu on. The d block's outer cores and the heavier p block's d shells are correlated, and other cores are frozen. On 14 small reactions of ours, the local approximation was 0.014 eV (0.6% of their mean size) from canonical CCSD(T) on average, and at most 0.04 eV (3%), and bound every complex a little too weakly.", "charges_and_bond_orders": "Charges, Wiberg's bond orders (both in intrinsic atomic orbitals) and frontier levels are ωB97M-V's in SMD. Atoms are numbered by their lines in that point's own structure, and angles are in degrees.", "free_energies": "A free energy adds to each method's energy the zero-point and thermal terms of a rigid rotor and harmonic oscillator, with Grimme's free-rotor entropy for soft modes, at 1 mol/L. Each state is the lowest arrangement that was found for it, with no symmetry number or entropy of conformers, so values are for one bond. Changes of conformer and of hydrogen bonds, the moves of protons away from an intermediate's centre or within the reactants' and products' complexes, and a metal's uptake of water are all taken to be fast.", "barriers_and_rates": "The barrier is the largest rise in free energy along the path, from the separate reactants, their complex, or any intermediate that is reached before that rise's top. B3LYP-D4, with estimated thermal terms, judges which minima off the path are so reached. But where such a minimum seemed deep enough to raise the barrier, and its way in lay within about 30 kJ/mol of that top, ωB97M-V at 25 °C settles it for all methods. Every method's barrier is along the path that is lowest by ωB97M-V, which needn't be its own lowest. Rates are Eyring's, with no tunnelling or recrossing. The continuum is that of pure water at 25 °C at every temperature, which is a rough stand-in for a hot or concentrated bath, and its own entropy is counted in the energy. Bringing molecules together costs a gas's entropy here, so a barrier from the separate reactants probably grows too fast with temperature, by roughly 15 kJ/mol in 100 K, and these rates give no reliable activation energy."}, "known_errors": "These calculations missed their check against measurements, in every method. On 31 measured rates of molecules in water, ωB97M-V's barriers are 13 kJ/mol (17%) off on average, which is over a hundredfold in rate. It orders 49 of 53 clearly different pairs of molecules' rates rightly, but its differences are about as far off as the measured ones are large. Against 19 etch rates of Si, Ge and their compounds, each taken as one site's barrier, it's 27 kJ/mol (30%) off, and orders only 16 of 21 clear pairs rightly, so it doesn't predict selectivities. Its 22 activation energies are 30 kJ/mol (51%) too low on average. No molecule tested an oxidation, fluoride's attack on Si, or any bond of Si or Ge but Si–O, and nothing tested HfO₂, ZrO₂, a low-k film or any III–V compound but AlN. For Si–N bonds, ωB97M-V's barriers are 38 kJ/mol (40%) too low on average against six etch rates of silicon nitride, and they wrongly make it faster than silica in dilute HF. Water's own path also runs in such a bath, so a barrier above water's doesn't mean that this etchant slows the step. In our own tests, three new searches in place of the one, with an earlier and less thorough way of following them up, moved 102 barriers by 4 kJ/mol (6%) on average, 13 of them by over 10, and by at most 26. Converging and vibrating the structures again in a triple-zeta basis on every atom moved 21 smaller cases' barriers by 1.2 kJ/mol (1.4%) on average, and by at most 4. The forces leave out the grid's response. Adding it, on a finer grid, moved 34 structures' free energies by 0.3 kJ/mol on average (0.4% of a typical barrier), and by at most 3.", "separate_reactants": {"about": "The zero of every level is the cluster alone at 1 mol/L, and the etchant together with its waters at 1 mol/L, each in the continuum.", "cluster": {"centre": "Si2", "centre's_charge": 1.74, "centre's_neighbours": [{"atoms": "Si2–N5", "group": "NH(Si), which leaves", "length_ang": 1.733, "bond_order": 0.74, "charge": -1.2, "hydrogen_bonds_accepted": 0}, {"atoms": "Si2–N1", "group": "NH₂", "length_ang": 1.723, "bond_order": 0.79, "charge": -1.05, "hydrogen_bonds_accepted": 0, "angle_from_the_leaving_atom": 103}, {"atoms": "Si2–N3", "group": "NH₂", "length_ang": 1.719, "bond_order": 0.81, "charge": -1.06, "hydrogen_bonds_accepted": 0, "angle_from_the_leaving_atom": 121}, {"atoms": "Si2–N4", "group": "NH₂", "length_ang": 1.72, "bond_order": 0.81, "charge": -1.05, "hydrogen_bonds_accepted": 0, "angle_from_the_leaving_atom": 104}], "highest_filled_eV": -9.282, "lowest_empty_eV": 0.824}, "etchant_with_its_waters": {"molecules": "H₂PO₄⁻ + 4 H₂O", "highest_filled_eV": -10.223}}, "mechanism": "associative: the centre takes a new group, and the bond breaks afterwards", "lowest_path_found": [{"point": "the reactants' complex", "molecules": "Si₂H₁₁N₄⁺ + HPO₄²⁻ + 4 H₂O", "free_energy_at_25_C_kJ_per_mol": {"ωB97M-V": 14.5, "PBE0-D3(BJ)": 2.5, "r²SCAN-D4": 5.1, "LC-ωPBE-D3(BJ)": 5.7, "ωB97M-V in C-PCM": 28.8}, "energy_without_thermal_terms_by_ωB97M-V_kJ_per_mol": -47.1, "centre": "Si2", "centre's_charge": 1.78, "centre's_neighbours": [{"atoms": "Si2–N5", "group": "NH(Si), which leaves", "length_ang": 1.691, "bond_order": 0.85, "charge": -1.2, "hydrogen_bonds_accepted": 0}, {"atoms": "Si2–N1", "group": "NH₃", "length_ang": 1.836, "bond_order": 0.54, "charge": -0.81, "hydrogen_bonds_accepted": 0, "angle_from_the_leaving_atom": 106}, {"atoms": "Si2–N3", "group": "NH₂", "length_ang": 1.721, "bond_order": 0.81, "charge": -1.01, "hydrogen_bonds_accepted": 1, "angle_from_the_leaving_atom": 112}, {"atoms": "Si2–N4", "group": "NH₂", "length_ang": 1.693, "bond_order": 0.87, "charge": -1.05, "hydrogen_bonds_accepted": 0, "angle_from_the_leaving_atom": 112}]}, {"point": "saddle 1", "what": "Between the two ends of its descents, Si2–O14 forms.", "unstable_mode_per_cm": "105i", "that_mode_mostly_changes": ["Si2–O14"], "free_energy_at_25_C_kJ_per_mol": {"ωB97M-V": 35.8, "PBE0-D3(BJ)": 29.9, "r²SCAN-D4": 28.6, "LC-ωPBE-D3(BJ)": 28.3, "ωB97M-V in C-PCM": 55.9}, "energy_without_thermal_terms_by_ωB97M-V_kJ_per_mol": -24.7, "centre": "Si2", "centre's_charge": 1.73, "centre's_neighbours": [{"atoms": "Si2–N5", "group": "NH(Si), which leaves", "length_ang": 1.706, "bond_order": 0.78, "charge": -1.21, "hydrogen_bonds_accepted": 0}, {"atoms": "Si2–N1", "group": "NH₂", "length_ang": 1.735, "bond_order": 0.79, "charge": -0.99, "hydrogen_bonds_accepted": 1, "angle_from_the_leaving_atom": 114}, {"atoms": "Si2–N3", "group": "NH₂", "length_ang": 1.703, "bond_order": 0.86, "charge": -1.03, "hydrogen_bonds_accepted": 0, "angle_from_the_leaving_atom": 115}, {"atoms": "Si2–N4", "group": "NH₃", "length_ang": 1.896, "bond_order": 0.51, "charge": -0.78, "hydrogen_bonds_accepted": 0, "angle_from_the_leaving_atom": 100}, {"atoms": "Si2–O14", "group": "OH₂", "length_ang": 2.314, "bond_order": 0.2, "charge": -0.75, "hydrogen_bonds_accepted": 0, "angle_from_the_leaving_atom": 86}], "other_imaginary_modes_counted_as_real_per_cm": ["13i"]}, {"point": "intermediate 1", "what": "an adduct", "molecules": "Si₂H₁₃N₄O⁺ + HPO₄²⁻ + 3 H₂O", "free_energy_at_25_C_kJ_per_mol": {"ωB97M-V": 10.6, "PBE0-D3(BJ)": 5.5, "r²SCAN-D4": -1.0, "LC-ωPBE-D3(BJ)": 0.2, "ωB97M-V in C-PCM": 28.9}, "energy_without_thermal_terms_by_ωB97M-V_kJ_per_mol": -48.2, "centre": "Si2", "centre's_charge": 1.71, "centre's_neighbours": [{"atoms": "Si2–N5", "group": "NH(Si), which leaves", "length_ang": 1.739, "bond_order": 0.75, "charge": -1.19, "hydrogen_bonds_accepted": 0}, {"atoms": "Si2–N1", "group": "NH₂", "length_ang": 1.762, "bond_order": 0.72, "charge": -1.0, "hydrogen_bonds_accepted": 1, "angle_from_the_leaving_atom": 119}, {"atoms": "Si2–N3", "group": "NH₂", "length_ang": 1.718, "bond_order": 0.82, "charge": -1.04, "hydrogen_bonds_accepted": 0, "angle_from_the_leaving_atom": 121}, {"atoms": "Si2–N4", "group": "NH₃", "length_ang": 1.997, "bond_order": 0.43, "charge": -0.76, "hydrogen_bonds_accepted": 0, "angle_from_the_leaving_atom": 91}, {"atoms": "Si2–O13", "group": "OH₂", "length_ang": 1.857, "bond_order": 0.44, "charge": -0.73, "hydrogen_bonds_accepted": 0, "angle_from_the_leaving_atom": 90}], "imaginary_modes_counted_as_real_per_cm": ["35i"]}, {"point": "saddle 2", "what": "Between the two ends of its descents, H31 moves from O13 to O10.", "unstable_mode_per_cm": "583i", "that_mode_mostly_changes": ["O10–H31", "O13–H31"], "free_energy_at_25_C_kJ_per_mol": {"ωB97M-V": 11.8, "PBE0-D3(BJ)": 3.3, "r²SCAN-D4": -0.7, "LC-ωPBE-D3(BJ)": 1.6, "ωB97M-V in C-PCM": 24.9}, "energy_without_thermal_terms_by_ωB97M-V_kJ_per_mol": -43.9, "centre": "Si2", "centre's_charge": 1.71, "centre's_neighbours": [{"atoms": "Si2–N5", "group": "NH(Si), which leaves", "length_ang": 1.784, "bond_order": 0.65, "charge": -1.17, "hydrogen_bonds_accepted": 1}, {"atoms": "Si2–N1", "group": "NH₂", "length_ang": 1.722, "bond_order": 0.81, "charge": -1.03, "hydrogen_bonds_accepted": 0, "angle_from_the_leaving_atom": 114}, {"atoms": "Si2–N3", "group": "NH₂", "length_ang": 1.719, "bond_order": 0.83, "charge": -1.03, "hydrogen_bonds_accepted": 0, "angle_from_the_leaving_atom": 116}, {"atoms": "Si2–N4", "group": "NH₃", "length_ang": 2.061, "bond_order": 0.38, "charge": -0.76, "hydrogen_bonds_accepted": 0, "angle_from_the_leaving_atom": 89}, {"atoms": "Si2–O13", "group": "OH₂", "length_ang": 1.805, "bond_order": 0.5, "charge": -0.78, "hydrogen_bonds_accepted": 0, "angle_from_the_leaving_atom": 97}], "other_changing_bonds": [{"atoms": "O10–H31", "length_ang": 1.24, "bond_order": 0.39}, {"atoms": "O13–H31", "length_ang": 1.175, "bond_order": 0.45}]}, {"point": "intermediate 2", "what": "an adduct", "molecules": "Si₂H₁₂N₄O + H₂PO₄⁻ + 3 H₂O", "free_energy_at_25_C_kJ_per_mol": {"ωB97M-V": -12.7, "PBE0-D3(BJ)": -19.8, "r²SCAN-D4": -24.3, "LC-ωPBE-D3(BJ)": -19.2, "ωB97M-V in C-PCM": -8.2}, "energy_without_thermal_terms_by_ωB97M-V_kJ_per_mol": -86.0, "centre": "Si2", "centre's_charge": 1.73, "centre's_neighbours": [{"atoms": "Si2–N5", "group": "NH(Si), which leaves", "length_ang": 1.737, "bond_order": 0.77, "charge": -1.17, "hydrogen_bonds_accepted": 0}, {"atoms": "Si2–N1", "group": "NH₂", "length_ang": 1.774, "bond_order": 0.7, "charge": -0.98, "hydrogen_bonds_accepted": 1, "angle_from_the_leaving_atom": 121}, {"atoms": "Si2–N3", "group": "NH₃", "length_ang": 2.097, "bond_order": 0.36, "charge": -0.77, "hydrogen_bonds_accepted": 0, "angle_from_the_leaving_atom": 88}, {"atoms": "Si2–N4", "group": "NH₂", "length_ang": 1.775, "bond_order": 0.71, "charge": -0.98, "hydrogen_bonds_accepted": 1, "angle_from_the_leaving_atom": 122}, {"atoms": "Si2–O7", "group": "OH", "length_ang": 1.729, "bond_order": 0.6, "charge": -0.92, "hydrogen_bonds_accepted": 1, "angle_from_the_leaving_atom": 93}]}, {"point": "saddle 3", "what": "Between the two ends of its descents, H29 moves from O11 to N5.", "unstable_mode_per_cm": "705i", "that_mode_mostly_changes": ["N5–H29", "O11–H29"], "free_energy_at_25_C_kJ_per_mol": {"ωB97M-V": 0.4, "PBE0-D3(BJ)": -9.0, "r²SCAN-D4": -14.8, "LC-ωPBE-D3(BJ)": -10.2, "ωB97M-V in C-PCM": 7.2}, "energy_without_thermal_terms_by_ωB97M-V_kJ_per_mol": -55.9, "centre": "Si2", "centre's_charge": 1.72, "centre's_neighbours": [{"atoms": "Si2–N5", "group": "NH(Si), which leaves", "length_ang": 1.882, "bond_order": 0.54, "charge": -1.09, "hydrogen_bonds_accepted": 1}, {"atoms": "Si2–N1", "group": "NH₂", "length_ang": 1.774, "bond_order": 0.71, "charge": -0.99, "hydrogen_bonds_accepted": 1, "angle_from_the_leaving_atom": 92}, {"atoms": "Si2–N3", "group": "NH₃", "length_ang": 2.043, "bond_order": 0.39, "charge": -0.77, "hydrogen_bonds_accepted": 0, "angle_from_the_leaving_atom": 174}, {"atoms": "Si2–N4", "group": "NH₂", "length_ang": 1.717, "bond_order": 0.84, "charge": -1.03, "hydrogen_bonds_accepted": 0, "angle_from_the_leaving_atom": 97}, {"atoms": "Si2–O7", "group": "OH", "length_ang": 1.679, "bond_order": 0.68, "charge": -0.95, "hydrogen_bonds_accepted": 0, "angle_from_the_leaving_atom": 91}], "other_changing_bonds": [{"atoms": "N5–H29", "length_ang": 1.401, "bond_order": 0.34}, {"atoms": "O11–H29", "length_ang": 1.143, "bond_order": 0.5}]}, {"point": "intermediate 3", "what": "an adduct", "molecules": "Si₂H₁₃N₄O⁺ + HPO₄²⁻ + 3 H₂O", "free_energy_at_25_C_kJ_per_mol": {"ωB97M-V": -14.8, "PBE0-D3(BJ)": -20.7, "r²SCAN-D4": -24.6, "LC-ωPBE-D3(BJ)": -26.0, "ωB97M-V in C-PCM": 6.1}, "energy_without_thermal_terms_by_ωB97M-V_kJ_per_mol": -84.9, "centre": "Si2", "centre's_charge": 1.73, "centre's_neighbours": [{"atoms": "Si2–N5", "group": "NH₂(Si), which leaves", "length_ang": 2.003, "bond_order": 0.42, "charge": -0.95, "hydrogen_bonds_accepted": 0}, {"atoms": "Si2–N1", "group": "NH₂", "length_ang": 1.757, "bond_order": 0.73, "charge": -0.99, "hydrogen_bonds_accepted": 1, "angle_from_the_leaving_atom": 89}, {"atoms": "Si2–N3", "group": "NH₃", "length_ang": 1.971, "bond_order": 0.44, "charge": -0.77, "hydrogen_bonds_accepted": 0, "angle_from_the_leaving_atom": 177}, {"atoms": "Si2–N4", "group": "NH₂", "length_ang": 1.711, "bond_order": 0.84, "charge": -1.03, "hydrogen_bonds_accepted": 0, "angle_from_the_leaving_atom": 92}, {"atoms": "Si2–O7", "group": "OH", "length_ang": 1.66, "bond_order": 0.71, "charge": -0.95, "hydrogen_bonds_accepted": 0, "angle_from_the_leaving_atom": 90}]}, {"point": "saddle 4", "what": "Between the two ends of its descents, Si2–N5 breaks.", "unstable_mode_per_cm": "54i", "that_mode_mostly_changes": ["Si2–N5"], "free_energy_at_25_C_kJ_per_mol": {"ωB97M-V": -1.2, "PBE0-D3(BJ)": -6.3, "r²SCAN-D4": -12.3, "LC-ωPBE-D3(BJ)": -6.2, "ωB97M-V in C-PCM": 13.5}, "energy_without_thermal_terms_by_ωB97M-V_kJ_per_mol": -59.8, "centre": "Si2", "centre's_charge": 1.8, "centre's_neighbours": [{"atoms": "Si2–N5", "group": "NH₂(Si), which leaves", "length_ang": 2.898, "bond_order": 0.08, "charge": -1.01, "hydrogen_bonds_accepted": 0}, {"atoms": "Si2–N1", "group": "NH₂", "length_ang": 1.731, "bond_order": 0.77, "charge": -1.01, "hydrogen_bonds_accepted": 1, "angle_from_the_leaving_atom": 79}, {"atoms": "Si2–N3", "group": "NH₃", "length_ang": 1.855, "bond_order": 0.55, "charge": -0.79, "hydrogen_bonds_accepted": 0, "angle_from_the_leaving_atom": 176}, {"atoms": "Si2–N4", "group": "NH₂", "length_ang": 1.697, "bond_order": 0.86, "charge": -1.04, "hydrogen_bonds_accepted": 0, "angle_from_the_leaving_atom": 81}, {"atoms": "Si2–O7", "group": "OH", "length_ang": 1.615, "bond_order": 0.82, "charge": -0.94, "hydrogen_bonds_accepted": 0, "angle_from_the_leaving_atom": 80}]}, {"point": "the products' complex", "molecules": "SiH₈N₃O⁺ + HPO₄²⁻ + SiH₅N + 3 H₂O", "free_energy_at_25_C_kJ_per_mol": {"ωB97M-V": -15.7, "PBE0-D3(BJ)": -29.8, "r²SCAN-D4": -31.0, "LC-ωPBE-D3(BJ)": -23.3, "ωB97M-V in C-PCM": -1.2}, "energy_without_thermal_terms_by_ωB97M-V_kJ_per_mol": -80.1, "centre": "Si2", "centre's_charge": 1.82, "centre's_neighbours": [{"atoms": "Si2–N5", "group": "NH₂(Si), which leaves", "length_ang": 4.087, "bond_order": 0, "charge": -1.0, "hydrogen_bonds_accepted": 1}, {"atoms": "Si2–N1", "group": "NH₂", "length_ang": 1.689, "bond_order": 0.87, "charge": -1.05, "hydrogen_bonds_accepted": 0}, {"atoms": "Si2–N3", "group": "NH₂", "length_ang": 1.71, "bond_order": 0.82, "charge": -1.03, "hydrogen_bonds_accepted": 1}, {"atoms": "Si2–N4", "group": "NH₃", "length_ang": 1.832, "bond_order": 0.55, "charge": -0.82, "hydrogen_bonds_accepted": 0}, {"atoms": "Si2–O13", "group": "OH", "length_ang": 1.619, "bond_order": 0.82, "charge": -0.93, "hydrogen_bonds_accepted": 1}]}], "barrier": {"at_25_C_kJ_per_mol": {"ωB97M-V": 35.8, "PBE0-D3(BJ)": 36.4, "r²SCAN-D4": 33.6, "LC-ωPBE-D3(BJ)": 39.0, "ωB97M-V in C-PCM": 55.9}, "range_over_the_methods_kJ_per_mol": 22.3, "that_range_as_percent_of_ωB97M-V's_barrier": 62, "by_ωB97M-V_it_runs": "from the separate reactants to saddle 1", "its_parts_by_ωB97M-V_kJ_per_mol": {"energy_in_a_vacuum": 143.6, "the_continuum": -168.3, "zero_point_energy": 10.1, "thermal_enthalpy": 0.5, "minus_T_times_entropy": 49.9}, "the_same_rise_by_the_structures'_B3LYP-D4_kJ_per_mol": 27.8}, "rates": [{"celsius": 25, "barrier_by_ωB97M-V_kJ_per_mol": 35.8, "log10_of_the_rate_per_second_with_1_mol_per_L_of_etchant": {"ωB97M-V": 6.5, "PBE0-D3(BJ)": 6.4, "r²SCAN-D4": 6.9, "LC-ωPBE-D3(BJ)": 6.0, "ωB97M-V in C-PCM": 3.0}, "log10_of_the_dilute_rate_constant_from_the_separate_reactants_by_ωB97M-V_L_per_mol_s": 6.5}, {"celsius": 80, "barrier_by_ωB97M-V_kJ_per_mol": 46.0, "log10_of_the_rate_per_second_with_1_mol_per_L_of_etchant": {"ωB97M-V": 6.1, "PBE0-D3(BJ)": 6.9, "r²SCAN-D4": 7.1, "LC-ωPBE-D3(BJ)": 7.2, "ωB97M-V in C-PCM": 3.1}}, {"celsius": 160, "barrier_by_ωB97M-V_kJ_per_mol": 61.1, "log10_of_the_rate_per_second_with_1_mol_per_L_of_etchant": {"ωB97M-V": 5.6, "PBE0-D3(BJ)": 6.3, "r²SCAN-D4": 6.4, "LC-ωPBE-D3(BJ)": 6.5, "ωB97M-V in C-PCM": 3.2}}], "another_path": {"mechanism": "associative: the centre takes a new group, and the bond breaks afterwards", "points": ["the reactants' complex", "saddle 1", "intermediate 1", "saddle 2", "intermediate 2", {"point": "saddle 5", "what": "Between the two ends of its descents, H26 moves from O10 to N1.", "unstable_mode_per_cm": "850i", "that_mode_mostly_changes": ["N1–H26", "O10–H26"], "free_energy_at_25_C_kJ_per_mol": {"ωB97M-V": -10.9, "PBE0-D3(BJ)": -21.6, "r²SCAN-D4": -27.8, "LC-ωPBE-D3(BJ)": -20.4, "ωB97M-V in C-PCM": -2.2}, "energy_without_thermal_terms_by_ωB97M-V_kJ_per_mol": -78.6, "centre": "Si2", "centre's_charge": 1.73, "centre's_neighbours": [{"atoms": "Si2–N5", "group": "NH(Si), which leaves", "length_ang": 1.732, "bond_order": 0.78, "charge": -1.17, "hydrogen_bonds_accepted": 0}, {"atoms": "Si2–N1", "group": "NH₂", "length_ang": 1.808, "bond_order": 0.63, "charge": -0.91, "hydrogen_bonds_accepted": 1, "angle_from_the_leaving_atom": 119}, {"atoms": "Si2–N3", "group": "NH₃", "length_ang": 2.086, "bond_order": 0.37, "charge": -0.77, "hydrogen_bonds_accepted": 0, "angle_from_the_leaving_atom": 88}, {"atoms": "Si2–N4", "group": "NH₂", "length_ang": 1.762, "bond_order": 0.74, "charge": -0.99, "hydrogen_bonds_accepted": 1, "angle_from_the_leaving_atom": 125}, {"atoms": "Si2–O7", "group": "OH", "length_ang": 1.723, "bond_order": 0.6, "charge": -0.92, "hydrogen_bonds_accepted": 1, "angle_from_the_leaving_atom": 93}], "other_changing_bonds": [{"atoms": "N1–H26", "length_ang": 1.345, "bond_order": 0.38}, {"atoms": "O10–H26", "length_ang": 1.17, "bond_order": 0.47}]}, {"point": "intermediate 4", "what": "an adduct", "molecules": "Si₂H₁₃N₄O⁺ + HPO₄²⁻ + 3 H₂O", "free_energy_at_25_C_kJ_per_mol": {"ωB97M-V": -34.5, "PBE0-D3(BJ)": -42.7, "r²SCAN-D4": -46.0, "LC-ωPBE-D3(BJ)": -45.1, "ωB97M-V in C-PCM": -17.8}, "energy_without_thermal_terms_by_ωB97M-V_kJ_per_mol": -108.3, "centre": "Si2", "centre's_charge": 1.74, "centre's_neighbours": [{"atoms": "Si2–N5", "group": "NH(Si), which leaves", "length_ang": 1.73, "bond_order": 0.78, "charge": -1.18, "hydrogen_bonds_accepted": 0}, {"atoms": "Si2–N1", "group": "NH₃", "length_ang": 1.97, "bond_order": 0.45, "charge": -0.77, "hydrogen_bonds_accepted": 0, "angle_from_the_leaving_atom": 92}, {"atoms": "Si2–N3", "group": "NH₃", "length_ang": 1.995, "bond_order": 0.42, "charge": -0.77, "hydrogen_bonds_accepted": 0, "angle_from_the_leaving_atom": 93}, {"atoms": "Si2–N4", "group": "NH₂", "length_ang": 1.753, "bond_order": 0.75, "charge": -1.0, "hydrogen_bonds_accepted": 1, "angle_from_the_leaving_atom": 123}, {"atoms": "Si2–O15", "group": "OH", "length_ang": 1.66, "bond_order": 0.72, "charge": -0.96, "hydrogen_bonds_accepted": 0, "angle_from_the_leaving_atom": 116}]}, {"point": "saddle 6", "what": "Between the two ends of its descents, H29 moves from O11 to N5.", "unstable_mode_per_cm": "342i", "that_mode_mostly_changes": ["O11–H29", "N5–H29"], "free_energy_at_25_C_kJ_per_mol": {"ωB97M-V": 2.9, "PBE0-D3(BJ)": -12.0, "r²SCAN-D4": -17.3, "LC-ωPBE-D3(BJ)": -17.2, "ωB97M-V in C-PCM": 33.9}, "energy_without_thermal_terms_by_ωB97M-V_kJ_per_mol": -55.6, "note": "By ωB97M-V, with the thermal terms, it lies under a neighbouring minimum, and so is no barrier from that side.", "centre": "Si2", "centre's_charge": 1.74, "centre's_neighbours": [{"atoms": "Si2–N5", "group": "NH₂(Si), which leaves", "length_ang": 1.832, "bond_order": 0.57, "charge": -1.03, "hydrogen_bonds_accepted": 0}, {"atoms": "Si2–N1", "group": "NH₃", "length_ang": 1.974, "bond_order": 0.45, "charge": -0.77, "hydrogen_bonds_accepted": 0, "angle_from_the_leaving_atom": 89}, {"atoms": "Si2–N3", "group": "NH₃", "length_ang": 1.963, "bond_order": 0.45, "charge": -0.77, "hydrogen_bonds_accepted": 0, "angle_from_the_leaving_atom": 90}, {"atoms": "Si2–N4", "group": "NH₂", "length_ang": 1.701, "bond_order": 0.88, "charge": -1.02, "hydrogen_bonds_accepted": 0, "angle_from_the_leaving_atom": 119}, {"atoms": "Si2–O7", "group": "OH", "length_ang": 1.636, "bond_order": 0.79, "charge": -0.96, "hydrogen_bonds_accepted": 0, "angle_from_the_leaving_atom": 112}], "other_changing_bonds": [{"atoms": "N5–H29", "length_ang": 1.174, "bond_order": 0.55}, {"atoms": "O11–H29", "length_ang": 1.367, "bond_order": 0.29}]}, {"point": "intermediate 5", "what": "an adduct", "molecules": "Si₂H₁₄N₄O²⁺ + PO₄³⁻ + 3 H₂O", "free_energy_at_25_C_kJ_per_mol": {"ωB97M-V": 12.6, "PBE0-D3(BJ)": -1.8, "r²SCAN-D4": -6.9, "LC-ωPBE-D3(BJ)": -5.2, "ωB97M-V in C-PCM": 41.9}, "energy_without_thermal_terms_by_ωB97M-V_kJ_per_mol": -61.8, "centre": "Si2", "centre's_charge": 1.74, "centre's_neighbours": [{"atoms": "Si2–N5", "group": "NH₂(Si), which leaves", "length_ang": 1.844, "bond_order": 0.55, "charge": -1.0, "hydrogen_bonds_accepted": 0}, {"atoms": "Si2–N1", "group": "NH₃", "length_ang": 1.961, "bond_order": 0.46, "charge": -0.77, "hydrogen_bonds_accepted": 0, "angle_from_the_leaving_atom": 88}, {"atoms": "Si2–N3", "group": "NH₃", "length_ang": 1.967, "bond_order": 0.45, "charge": -0.77, "hydrogen_bonds_accepted": 0, "angle_from_the_leaving_atom": 89}, {"atoms": "Si2–N4", "group": "NH₂", "length_ang": 1.7, "bond_order": 0.88, "charge": -1.02, "hydrogen_bonds_accepted": 0, "angle_from_the_leaving_atom": 118}, {"atoms": "Si2–O7", "group": "OH", "length_ang": 1.634, "bond_order": 0.79, "charge": -0.96, "hydrogen_bonds_accepted": 0, "angle_from_the_leaving_atom": 112}]}, {"point": "saddle 7", "what": "Between the two ends of its descents, H26 moves from N1 to O10.", "unstable_mode_per_cm": "840i", "that_mode_mostly_changes": ["O10–H26", "N1–H26"], "free_energy_at_25_C_kJ_per_mol": {"ωB97M-V": 8.8, "PBE0-D3(BJ)": -5.3, "r²SCAN-D4": -12.3, "LC-ωPBE-D3(BJ)": -8.1, "ωB97M-V in C-PCM": 34.4}, "energy_without_thermal_terms_by_ωB97M-V_kJ_per_mol": -59.2, "note": "By ωB97M-V, with the thermal terms, it lies under a neighbouring minimum, and so is no barrier from that side.", "centre": "Si2", "centre's_charge": 1.74, "centre's_neighbours": [{"atoms": "Si2–N5", "group": "NH₂(Si), which leaves", "length_ang": 1.98, "bond_order": 0.44, "charge": -0.95, "hydrogen_bonds_accepted": 0}, {"atoms": "Si2–N1", "group": "NH₃", "length_ang": 1.812, "bond_order": 0.62, "charge": -0.88, "hydrogen_bonds_accepted": 0, "angle_from_the_leaving_atom": 89}, {"atoms": "Si2–N3", "group": "NH₃", "length_ang": 1.964, "bond_order": 0.45, "charge": -0.77, "hydrogen_bonds_accepted": 0, "angle_from_the_leaving_atom": 176}, {"atoms": "Si2–N4", "group": "NH₂", "length_ang": 1.701, "bond_order": 0.88, "charge": -1.03, "hydrogen_bonds_accepted": 0, "angle_from_the_leaving_atom": 92}, {"atoms": "Si2–O7", "group": "OH", "length_ang": 1.648, "bond_order": 0.74, "charge": -0.96, "hydrogen_bonds_accepted": 0, "angle_from_the_leaving_atom": 90}], "other_changing_bonds": [{"atoms": "N1–H26", "length_ang": 1.24, "bond_order": 0.48}, {"atoms": "O10–H26", "length_ang": 1.271, "bond_order": 0.37}]}, "intermediate 3", "saddle 4", "the products' complex"], "barrier_at_25_C_kJ_per_mol": {"ωB97M-V": 47.1, "PBE0-D3(BJ)": 40.9, "r²SCAN-D4": 39.1, "LC-ωPBE-D3(BJ)": 40.0, "ωB97M-V in C-PCM": 59.8}}, "net_reaction": {"about": "That bond's reaction with the neutral reagent, between separate molecules in the continuum with no explicit water, each at 1 mol/L but for water, which is pure. Against eight measured equilibria, ωB97M-V's net reactions are 28 kJ/mol (109%) too favourable for the four in which HF replaces a borate's OH, and 6 (47%) off on average for the rest.", "smiles": "N[Si](N)(N)N[SiH3] + O >> N[SiH3] + N[Si](N)(N)O", "free_energy_at_25_C_kJ_per_mol": {"ωB97M-V": -40.0, "PBE0-D3(BJ)": -36.6, "r²SCAN-D4": -42.0, "LC-ωPBE-D3(BJ)": -35.9, "CCSD(T)": -38.2, "ωB97M-V in C-PCM": -43.5}, "energy_without_thermal_terms_by_ωB97M-V_kJ_per_mol": -24.2}, "other_saddles_or_held_points": {"about": "These are the structures' own B3LYP-D4 energies, with no thermal terms, above the reactants' complex. None is on the paths above.", "list": [{"between": ["an adduct", "an adduct"], "is_a_saddle": true, "energy_kJ_per_mol": -7.0, "changing_bonds_ang": ["N–H 1.25", "O–H 1.26"]}, {"between": ["intermediate 5", "an adduct"], "is_a_saddle": true, "energy_kJ_per_mol": -4.6, "changing_bonds_ang": ["O–H 1.18", "O–H 1.24"]}, {"between": ["intermediate 3", "an adduct"], "is_a_saddle": true, "energy_kJ_per_mol": 2.1, "changing_bonds_ang": ["N–H 1.34", "O–H 1.48", "O–H 1.04", "O–H 1.18"]}, {"between": ["intermediate 4", "an adduct"], "is_a_saddle": true, "energy_kJ_per_mol": 22.4, "changing_bonds_ang": ["O–H 4.51"]}, {"between": ["the reactants' complex", "intermediate 2"], "is_a_saddle": true, "energy_kJ_per_mol": 43.8, "changing_bonds_ang": ["Si–O 2.27", "O–H 1.53", "O–H 1.03"]}]}, "starts_in_the_search": 9396, "doubts": ["Some of these results are doubtful; see the notes after them."], "series": ["Si–NHSiH₃, with NH₂ or OH on the centre, in which what changes is the number of OH groups on the centre", "Si–NHSiH₃, with NH₂ or F on the centre, in which what changes is the number of F groups on the centre", "Si–NHSiH₃, with NH₂ or H on the centre, in which what changes is the number of H groups on the centre", "Si–NHSiH₃, with NH₂ or CH₃ on the centre, in which what changes is the number of CH₃ groups on the centre", "Si–NHSiH₃, with NH₂ or SiH₃ on the centre, in which what changes is the number of SiH₃ groups on the centre", "Si–NHSiH₃, with NH₂ or OSiH₃ on the centre, in which what changes is the number of OSiH₃ groups on the centre", "Si(NH₂)–NHSiH₃, with NH₂ or NHSiH₃ on the centre, in which what changes is the number of NHSiH₃ groups on the centre", "Si(NH₂)₃ bound to N, in which what changes is the group that leaves", "Si(NH₂)₃ bound to SiH₃ through a bridge, in which what changes is the bridge", "Si(NH₂)₃–NHSiH₃ with each etchant"], "structures_ang": {"the separate cluster": ["N -0.501 1.489 0.628", "Si 0.413 0.029 0.599", "N 2.025 0.571 0.354", "N 0.536 -1.035 1.945", "N -0.399 -0.903 -0.616", "Si -1.293 -0.331 -1.976", "H -0.137 2.301 1.121", "H -1.515 1.454 0.710", "H 2.795 -0.093 0.399", "H 2.219 1.297 -0.332", "H -0.263 -1.604 2.216", "H 1.068 -0.753 2.766", "H -0.229 -1.908 -0.598", "H -1.598 -1.494 -2.849", "H -0.539 0.672 -2.774", "H -2.581 0.309 -1.592"], "the reactants' complex": ["N 0.447 0.085 2.070", "Si 1.898 -0.371 1.040", "N 2.674 1.160 0.914", "N 2.802 -1.576 1.811", "N 1.271 -0.887 -0.444", "Si 1.083 -2.439 -1.178", "O -1.268 -2.202 1.888", "O 0.109 1.369 -1.779", "P -0.417 2.367 -0.744", "O 0.886 3.120 -0.118", "O -1.272 3.474 -1.331", "O -1.098 1.640 0.432", "O -2.491 -0.582 0.044", "O -3.191 2.286 -2.932", "O -1.839 -0.249 -2.701", "H -0.144 -0.754 2.246", "H -0.166 0.762 1.533", "H 3.480 1.201 0.287", "H 2.929 1.620 1.791", "H 2.494 -2.545 1.858", "H 3.406 -1.342 2.596", "H 0.826 -0.109 -0.975", "H -0.340 -2.856 -1.253", "H 1.825 -3.440 -0.374", "H 1.617 -2.434 -2.565", "H -1.893 -2.417 2.595", "H -1.794 -1.684 1.227", "H 1.544 2.464 0.239", "H 0.684 0.505 2.975", "H -3.419 -0.384 0.240", "H -2.000 0.284 0.181", "H -2.535 2.770 -2.372", "H -2.841 1.370 -2.937", "H -2.192 -0.534 -1.832", "H -1.073 0.325 -2.431"], "saddle 1": ["N -0.066 0.854 1.659", "Si 1.257 1.053 0.554", "N 2.341 2.364 0.480", "N 2.428 -0.082 1.522", "N 1.107 0.144 -0.883", "Si 2.105 0.242 -2.278", "O -4.923 -1.109 -1.430", "O -1.397 -1.220 -1.297", "P -1.778 -2.124 -0.116", "O -3.148 -2.770 -0.282", "O -0.671 -3.124 0.213", "O -1.954 -1.144 1.175", "O 1.137 -2.539 2.035", "O -0.155 2.574 -0.468", "O -2.294 1.240 -1.394", "H 0.184 0.609 2.618", "H -1.215 -0.481 1.289", "H 2.092 3.261 0.076", "H 3.168 2.419 1.068", "H 1.985 -1.016 1.697", "H 2.716 0.289 2.435", "H 0.222 -0.379 -1.012", "H 3.542 0.104 -1.920", "H 1.729 -0.864 -3.196", "H 1.976 1.520 -3.033", "H -4.266 -1.730 -1.006", "H -4.378 -0.380 -1.762", "H -0.758 1.600 1.688", "H 3.290 -0.261 0.996", "H 1.732 -3.302 2.057", "H 0.448 -2.762 1.334", "H -0.970 2.114 -0.818", "H -0.483 3.304 0.080", "H -1.998 0.278 -1.343", "H -3.003 1.318 -0.739"], "intermediate 1": ["N 1.263 -1.259 -0.452", "Si 1.732 0.094 0.574", "N 1.320 0.081 2.243", "N 3.434 -0.847 1.027", "N 2.617 1.415 -0.129", "Si 2.103 3.045 -0.368", "O -5.389 -3.002 -0.695", "O -3.440 -2.144 0.934", "P -2.233 -1.446 0.340", "O -1.941 -0.094 1.048", "O -2.287 -1.261 -1.174", "O -0.971 -2.409 0.676", "O 0.134 0.968 0.208", "O -3.056 2.081 -0.240", "O -1.011 0.832 -2.146", "H 0.779 -1.005 -1.314", "H -0.109 -2.049 0.293", "H 1.825 -0.448 2.945", "H 0.407 0.369 2.579", "H 3.274 -1.772 1.441", "H 4.035 -0.999 0.210", "H 3.612 1.274 -0.295", "H 1.104 3.199 -1.458", "H 3.306 3.833 -0.743", "H 1.512 3.654 0.853", "H -5.187 -2.643 -1.572", "H -4.648 -2.672 -0.115", "H 1.973 -1.951 -0.690", "H 3.993 -0.318 1.704", "H -0.138 1.020 -0.757", "H -0.740 0.529 0.643", "H -2.532 2.046 -1.056", "H -2.732 1.296 0.264", "H -0.507 0.580 -2.933", "H -1.501 0.003 -1.847"], "saddle 2": ["N 2.660 1.353 -0.632", "Si 1.487 0.608 0.386", "N 0.738 1.210 1.812", "N 3.062 0.038 1.589", "N 1.182 -1.107 0.002", "Si 1.924 -1.875 -1.371", "O -4.629 -0.894 2.051", "O -3.895 -1.166 -0.568", "P -2.487 -0.734 -0.898", "O -2.151 0.656 -0.251", "O -2.139 -0.721 -2.377", "O -1.512 -1.784 -0.146", "O 0.149 1.288 -0.617", "O -2.746 1.227 2.328", "O -0.251 0.939 -3.249", "H 2.398 2.016 -1.355", "H -0.549 -1.498 -0.138", "H 1.025 0.951 2.750", "H -0.222 1.543 1.798", "H 3.788 -0.461 1.067", "H 3.519 0.841 2.032", "H 1.255 -1.702 0.833", "H 1.541 -1.167 -2.611", "H 1.441 -3.278 -1.440", "H 3.412 -1.913 -1.303", "H -4.051 -0.144 2.304", "H -4.395 -1.034 1.098", "H 3.661 1.352 -0.465", "H 2.774 -0.588 2.347", "H 0.206 1.203 -1.605", "H -0.968 0.995 -0.403", "H -3.151 2.107 2.325", "H -2.526 1.045 1.377", "H 0.417 0.398 -3.696", "H -0.966 0.292 -2.974"], "intermediate 2": ["N -0.251 1.329 0.897", "Si 1.205 0.325 1.039", "N 2.190 2.103 1.558", "N 2.270 0.317 -0.381", "N 1.708 -0.317 2.573", "Si 1.441 -1.924 3.142", "O 0.389 -1.135 0.602", "O -0.431 -0.935 -2.010", "P -0.448 0.462 -2.602", "O -1.182 1.459 -1.596", "O 1.058 0.988 -2.689", "O -1.101 0.621 -3.946", "O -2.298 -1.507 1.254", "O -3.764 -0.059 -3.676", "O -2.973 -1.772 -1.518", "H -1.081 0.858 1.261", "H -0.240 2.272 1.284", "H 1.815 2.521 2.415", "H 3.193 1.965 1.717", "H 3.132 0.860 -0.339", "H 2.522 -0.631 -0.667", "H 2.226 0.277 3.216", "H 2.053 -2.975 2.288", "H 0.008 -2.274 3.320", "H 2.086 -2.011 4.482", "H -0.799 1.436 -0.637", "H 0.114 -1.150 -0.345", "H -2.825 0.225 -3.819", "H 1.561 0.785 -1.814", "H -2.659 -1.540 0.344", "H -3.439 -1.198 -2.162", "H 2.108 2.818 0.828", "H -4.236 0.755 -3.447", "H -1.328 -1.399 1.117", "H -2.023 -1.548 -1.691"], "saddle 3": ["N -0.150 1.003 1.388", "Si 0.534 -0.605 1.688", "N -0.941 -0.828 3.085", "N 1.694 -0.886 2.922", "N 1.761 -0.403 0.276", "Si 2.658 -1.801 -0.284", "O -0.142 -1.961 0.964", "O -1.574 -1.221 -1.195", "P -1.153 0.110 -1.800", "O -1.661 1.284 -0.829", "O 0.422 0.224 -1.792", "O -1.685 0.408 -3.177", "O -3.239 -0.965 1.031", "O 1.224 2.759 -2.707", "O -1.166 2.835 -4.218", "H -0.656 1.438 2.159", "H 0.535 1.684 1.055", "H -1.842 -0.801 2.586", "H -0.886 -1.747 3.532", "H 2.694 -0.834 2.757", "H 1.474 -0.991 3.907", "H 2.387 0.397 0.419", "H 1.848 -2.568 -1.258", "H 3.069 -2.716 0.810", "H 3.887 -1.321 -0.969", "H -1.183 1.200 0.069", "H -0.620 -1.784 0.115", "H 0.446 2.917 -3.286", "H 1.000 -0.044 -0.844", "H -2.686 -1.037 0.216", "H -1.383 1.927 -3.870", "H -0.970 -0.131 3.834", "H 1.036 1.868 -2.341", "H -3.710 -0.125 0.928", "H -1.023 2.713 -5.169"], "intermediate 3": ["N 0.254 1.376 0.957", "Si 0.843 -0.268 1.155", "N -0.399 -0.506 2.667", "N 2.183 -0.683 2.135", "N 2.012 -0.003 -0.450", "Si 2.693 -1.477 -1.215", "O 0.052 -1.493 0.363", "O -1.312 -0.916 -1.808", "P -1.243 0.578 -2.185", "O -1.750 1.412 -0.872", "O 0.219 0.996 -2.398", "O -2.186 0.958 -3.301", "O -3.303 -2.131 -0.535", "O -3.031 -0.043 1.295", "O 1.133 3.401 -1.644", "H -0.142 1.826 1.782", "H 0.880 2.044 0.507", "H -1.365 -0.355 2.324", "H -0.366 -1.463 3.028", "H 3.151 -0.604 1.841", "H 2.109 -0.849 3.134", "H 2.747 0.686 -0.254", "H 1.666 -2.043 -2.109", "H 3.098 -2.442 -0.175", "H 3.879 -1.064 -2.002", "H -1.019 1.437 -0.172", "H -0.442 -1.287 -0.486", "H -3.214 -0.864 0.783", "H 1.393 0.442 -1.174", "H -2.609 -1.664 -1.085", "H 0.403 3.854 -1.199", "H -0.249 0.119 3.466", "H -2.710 0.561 0.597", "H -4.123 -2.061 -1.046", "H 0.747 2.526 -1.926"], "saddle 4": ["N 0.409 0.938 1.319", "Si 0.285 -0.751 1.676", "N -1.101 -0.660 2.906", "N 1.420 -1.606 2.605", "N 2.510 -0.717 -0.180", "Si 2.637 -2.277 -0.935", "O -0.342 -1.616 0.465", "O -3.303 0.264 -0.776", "P -2.061 0.761 -1.511", "O -1.366 1.907 -0.586", "O -1.008 -0.356 -1.666", "O -2.371 1.463 -2.825", "O -0.289 2.672 -3.985", "O -3.377 0.527 1.837", "O 1.291 0.694 -2.687", "H 1.263 1.222 0.841", "H 0.271 1.564 2.116", "H -0.858 -0.143 3.760", "H -1.958 -0.193 2.501", "H 1.423 -1.505 3.618", "H 2.352 -1.803 2.255", "H 3.315 -0.423 0.377", "H 1.471 -2.468 -1.824", "H 2.655 -3.320 0.120", "H 3.872 -2.456 -1.753", "H -0.773 1.531 0.127", "H -0.614 -1.128 -0.391", "H -3.372 1.480 2.010", "H 2.279 0.034 -0.837", "H -0.228 3.556 -3.594", "H 0.908 1.454 -3.172", "H -1.396 -1.595 3.211", "H -3.347 0.443 0.833", "H -1.087 2.251 -3.549", "H 0.486 0.259 -2.304"], "the products' complex": ["N 1.303 2.912 -0.123", "Si 0.677 1.512 0.584", "N 1.136 1.262 2.212", "N 1.319 -0.008 -0.211", "N -1.961 1.014 -2.497", "Si -0.750 0.954 -3.745", "O 0.767 -2.718 2.003", "O -2.679 -3.096 0.384", "P -1.983 -1.841 -0.083", "O -2.218 -0.628 0.846", "O -2.665 -1.472 -1.509", "O -0.476 -2.031 -0.337", "O -0.920 1.509 0.317", "O -0.801 -0.712 3.191", "O 3.080 -1.341 1.631", "H 2.246 3.238 0.075", "H -2.854 1.436 -2.761", "H 2.004 0.760 2.405", "H 1.038 2.043 2.862", "H 0.579 -0.776 -0.282", "H 1.651 0.168 -1.166", "H -1.657 1.423 -1.605", "H -1.287 0.164 -4.878", "H 0.442 0.283 -3.172", "H -0.330 2.285 -4.264", "H 0.345 -2.570 1.117", "H 0.256 -2.100 2.576", "H 0.947 3.281 -1.003", "H 2.111 -0.431 0.318", "H 3.762 -1.938 1.287", "H -1.457 0.659 0.531", "H -0.144 -0.014 2.965", "H -1.393 -0.723 2.396", "H 2.294 -1.922 1.817", "H -2.384 -0.581 -1.880"], "saddle 5": ["N -0.250 1.336 0.847", "Si 1.237 0.320 1.016", "N 2.199 2.090 1.554", "N 2.297 0.330 -0.392", "N 1.665 -0.304 2.573", "Si 1.369 -1.907 3.148", "O 0.409 -1.124 0.569", "O -0.405 -0.945 -2.029", "P -0.471 0.479 -2.569", "O -1.123 1.431 -1.509", "O 1.045 0.997 -2.748", "O -1.164 0.641 -3.900", "O -2.293 -1.497 1.204", "O -3.792 -0.062 -3.617", "O -2.924 -1.841 -1.553", "H -1.039 0.889 1.321", "H -0.211 2.297 1.191", "H 1.807 2.512 2.401", "H 3.197 1.946 1.739", "H 3.159 0.873 -0.357", "H 2.530 -0.607 -0.723", "H 2.174 0.288 3.226", "H 1.999 -2.966 2.319", "H -0.072 -2.241 3.284", "H 1.974 -1.984 4.506", "H -0.691 1.387 -0.422", "H 0.136 -1.142 -0.382", "H -2.854 0.234 -3.759", "H 1.563 0.827 -1.895", "H -2.638 -1.565 0.288", "H -3.409 -1.251 -2.169", "H 2.142 2.806 0.822", "H -4.264 0.735 -3.334", "H -1.322 -1.389 1.078", "H -1.979 -1.593 -1.727"], "intermediate 4": ["N 1.673 0.917 0.173", "Si 0.116 1.019 -1.030", "N -1.546 0.987 -2.132", "N 0.175 -0.727 -1.171", "N 0.933 2.086 -2.119", "Si 0.544 2.733 -3.674", "O 2.618 -2.188 2.667", "O 0.613 -0.463 2.431", "P -0.804 -1.039 2.309", "O -1.239 -1.867 3.504", "O -1.807 0.063 1.924", "O -0.776 -2.088 1.064", "O 0.716 -3.643 4.229", "O -3.351 -0.379 -0.253", "O -0.758 1.752 0.176", "H 1.385 0.389 1.026", "H 2.506 0.463 -0.214", "H -1.958 1.917 -2.256", "H -1.493 0.551 -3.058", "H 1.097 -1.159 -1.112", "H -0.325 -1.162 -1.946", "H -2.812 -0.273 0.577", "H -0.646 3.625 -3.634", "H 0.236 1.666 -4.665", "H 1.714 3.511 -4.146", "H -0.028 -3.026 4.004", "H 3.287 -1.755 3.218", "H 1.963 1.846 0.492", "H -0.479 -1.623 0.227", "H 1.473 -3.253 3.744", "H 1.870 2.358 -1.820", "H -3.383 -1.335 -0.403", "H -2.245 0.450 -1.584", "H -1.151 1.157 0.879", "H 1.883 -1.513 2.573"], "saddle 6": ["N -0.156 2.224 0.142", "Si -1.210 0.791 0.998", "N -2.208 -0.655 1.872", "N -1.550 1.824 2.306", "N 0.307 -0.235 1.044", "Si 1.455 -0.054 2.402", "O -2.079 0.542 -0.365", "O -0.774 0.295 -2.539", "P 0.593 -0.421 -2.400", "O 1.419 -0.278 -3.685", "O 1.375 0.245 -1.207", "O 0.375 -1.917 -2.046", "O 1.638 2.177 -4.665", "O -1.049 -2.663 0.053", "O 2.383 -3.031 -0.660", "H 0.430 1.814 -0.608", "H 0.479 2.734 0.765", "H -3.214 -0.457 1.883", "H -1.936 -0.857 2.840", "H -2.142 1.568 3.091", "H -1.268 2.799 2.348", "H 0.029 -1.229 0.944", "H 1.891 1.357 2.420", "H 2.593 -0.960 2.131", "H 0.782 -0.419 3.666", "H -0.770 2.922 -0.287", "H -1.573 0.480 -1.263", "H -0.546 -2.391 -0.776", "H 0.860 -0.049 0.025", "H 1.538 1.253 -4.283", "H 1.656 -2.590 -1.185", "H -2.076 -1.521 1.329", "H -0.709 -3.540 0.282", "H 0.772 2.588 -4.531", "H 2.683 -2.348 -0.043"], "intermediate 5": ["N 0.156 1.684 0.296", "Si -0.923 0.320 1.202", "N -1.929 -1.095 2.127", "N -1.197 1.374 2.507", "N 0.576 -0.754 1.251", "Si 1.725 -0.573 2.619", "O -1.834 0.054 -0.128", "O -0.590 0.003 -2.349", "P 0.712 -0.868 -2.282", "O 1.483 -0.750 -3.606", "O 1.587 -0.307 -1.111", "O 0.324 -2.332 -1.983", "O 2.013 1.830 -4.183", "O -0.662 -3.124 0.306", "O -0.395 2.589 -2.841", "H 0.740 1.225 -0.431", "H 0.792 2.208 0.904", "H -2.929 -0.873 2.156", "H -1.641 -1.285 3.092", "H -1.782 1.147 3.306", "H -0.892 2.343 2.524", "H 0.268 -1.746 1.158", "H 2.194 0.827 2.608", "H 2.837 -1.516 2.381", "H 1.010 -0.895 3.870", "H -0.433 2.374 -0.180", "H -1.367 0.068 -1.047", "H -0.290 -2.839 -0.595", "H 1.093 -0.604 0.281", "H 1.861 0.862 -3.993", "H -0.487 1.602 -2.662", "H -1.834 -1.976 1.601", "H -0.320 -4.016 0.462", "H 1.227 2.250 -3.777", "H -1.091 2.794 -3.482"], "saddle 7": ["N -0.130 1.570 0.609", "Si 0.686 0.053 1.171", "N -0.634 -0.058 2.621", "N 1.969 0.132 2.285", "N 1.915 0.191 -0.376", "Si 2.834 -1.296 -0.799", "O 0.096 -1.365 0.574", "O -1.128 -1.343 -1.698", "P -1.254 0.109 -2.245", "O -1.886 0.998 -1.091", "O 0.174 0.661 -2.493", "O -2.141 0.171 -3.476", "O -3.104 -2.608 -0.451", "O -3.146 -0.208 1.032", "O 0.821 3.171 -1.868", "H -0.578 2.107 1.356", "H 0.477 2.225 0.102", "H -1.582 -0.119 2.202", "H -0.505 -0.916 3.166", "H 2.945 0.252 2.032", "H 1.840 0.104 3.292", "H 2.544 0.998 -0.283", "H 4.042 -0.868 -1.541", "H 1.975 -2.130 -1.658", "H 3.227 -2.006 0.433", "H -1.014 1.309 -0.220", "H -0.354 -1.382 -0.339", "H -3.214 -1.132 0.705", "H 1.301 0.407 -1.212", "H -2.682 -3.386 -0.057", "H 1.733 3.276 -2.177", "H -0.634 0.719 3.290", "H -2.775 0.260 0.243", "H -2.374 -2.150 -0.965", "H 0.556 2.252 -2.162"]}, "notes_on_the_results": {"doubts": ["Another path's highest level is nearly as low, and its barrier differs by over 10 kJ/mol. Which of the two is taken is uncertain."]}, "run_times": ["search by a learned potential (OrbMol-v2) plus a model of solvation (35 atoms): 960 s on 32 vCPUs (AMD EPYC).", "convergence of saddles, with the descents to their ends, by B3LYP-D4 in C-PCM water, in PySCF, 14 runs (35 atoms): 406 to 2,473 s each on 16 vCPUs (AMD EPYC, Intel Xeon).", "relaxation of the lowest candidates by B3LYP-D4 in C-PCM water, in PySCF, 7 runs (35 atoms): 374 to 709 s each on 16 vCPUs (AMD EPYC, Intel Xeon).", "vibrations by B3LYP-D4 in C-PCM water, in PySCF, 14 runs (35 atoms): 1,057 to 1,856 s each on 32 vCPUs (AMD EPYC, Intel Xeon).", "def2-TZVPD single points in PySCF, in four functionals in SMD water, and in ωB97M-V also in C-PCM and a vacuum, 18 runs (35 atoms): 998 to 1,382 s each on 8 vCPUs (AMD EPYC, Intel Xeon).", "search by a learned potential (OrbMol-v2) plus a model of solvation, 3 runs (12 to 19 atoms): 99 to 856 s each on 16 vCPUs (AMD EPYC).", "relaxation of the lowest candidates by B3LYP-D4 in C-PCM water, in PySCF, 4 runs (3 to 16 atoms): 17 to 183 s each on 4 vCPUs (AMD EPYC, Intel Xeon).", "vibrations by B3LYP-D4 in C-PCM water, in PySCF, 2 runs (16 to 19 atoms): 174 to 264 s each on 16 vCPUs (AMD EPYC, Intel Xeon).", "relaxation of the lowest candidates by B3LYP-D4 in C-PCM water, in PySCF (19 atoms): 188 s on 8 vCPUs (AMD EPYC).", "search by a learned potential (OrbMol-v2) plus a model of solvation, 2 runs (3 to 7 atoms): 10 to 22 s each on 4 vCPUs (AMD EPYC).", "vibrations by B3LYP-D4 in C-PCM water, in PySCF, 3 runs (3 to 12 atoms): 7 to 191 s each on 4 vCPUs (AMD EPYC).", "def2-TZVPD single points in PySCF, in four functionals in SMD water, and in ωB97M-V also in C-PCM and a vacuum, 5 runs (3 to 19 atoms): 18 to 377 s each on 4 vCPUs (AMD EPYC)."]}